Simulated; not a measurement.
{"formula": "PtGe2", "space_group": "P-1", "property": "relaxed structure and formation energy", "method": {"name": "r²SCAN", "program": "our DFT code", "known_error": "On alloys and other crystals with few anions or none in our tests, it missed measured formation enthalpies by 0.05 eV per atom and volumes by 1.5% on average. Its competing phases and elements may have used any of our builds. Put on one zero, their energies agreed within 0.13 meV per atom in nine of ten, but about one magnetic run in fifty ended in another state."}, "notes": ["DFT took every step of the relaxation. No distortion of lower symmetry was looked for, except any that an order of spins or orbitals brings, so the crystal may be unstable against one.", "The values with spin–orbit coupling rest on a further run, with no atom moved. All the others leave it out. In our tests on six compounds, our DFT code and VASP differed by 0.01 eV per atom on average in the coupling's effect on the formation energy.", "The hull is built from a list of measured and predicted phases of these elements, in the same method. Most of those were relaxed by a learned potential and then loosely by DFT, which in a few left the potential's cell as it was.", "In our tests the cohesive energies of 22 transition metals missed by 0.4 eV per atom on average, and a compound carries its elements' errors in proportion.", "The states at the Fermi level are averaged over about 0.1 eV.", "A label such as Ge1 counts that element's sites, in the structure's order.", "The formation energy is relative to fcc Pt and diamond Ge."], "caution": "Some of these results are doubtful; see the notes after them.", "values": {"formation_energy_eV_per_atom": -0.225, "energy_above_hull_meV_per_atom": 116, "cohesive_energy_eV_per_atom": 4.7, "band_gap_eV": 0.0, "states_at_fermi_level_per_eV_per_atom": 0.27, "unenhanced_sommerfeld_coefficient_mJ_per_K2_per_mol_of_atoms": 0.63, "density_g_per_cm3": 10.51, "volume_Å3_per_atom": 17.92, "magnetic_order": "none", "formation_energy_with_spin_orbit_eV_per_atom": -0.212, "band_gap_with_spin_orbit_eV": 0.0, "states_at_fermi_level_with_spin_orbit_per_eV_per_atom": 0.27, "dimensions_of_bonding": 3, "is_polar": false, "nearest_neighbours_Å": {"Ge–Ge": 2.46, "Pt–Ge": 2.53}, "neighbours": {"Pt": "7 Ge at 2.53 to 2.64 Å and 1 Pt at 2.95 Å", "Ge1": "4 Pt at 2.60 to 2.64 Å and 3 Ge (1 at 2.78, 1 at 2.92 and 1 at 2.98 Å)", "Ge2": "4 Ge (1 at 2.46 and 3 at 2.82 to 2.92 Å) and 3 Pt (1 at 2.53, 1 at 2.56 and 1 at 2.57 Å)"}, "lowest_mixture_of_other_formulas": [{"formula": "Pt2Ge3", "space_group": "Pnma", "share_of_atoms": 0.833, "formation_energy_eV_per_atom": -0.408, "structure_is_from": "the Materials Project"}, {"formula": "Ge", "share_of_atoms": 0.167}], "energy_above_that_mixture_meV_per_atom": 116}, "measured": ["Measured on PtGe2 (Pnnm): band gap 0 eV (metallic, no gap).", "Measured on Ge2Pt (Pnnm): volume 17.39 Å³/atom (diffraction)."], "structure": {"cell": {"a": 4.044, "b": 4.571, "c": 6.516, "alpha": 86.32, "beta": 78.64, "gamma": 65.64}, "sites": [["Pt", "2i", 0.1274, 0.0909, 0.2877], ["Ge", "2i", 0.2249, 0.2865, 0.628], ["Ge", "2i", 0.3681, 0.7768, 0.9368]], "relaxed_in": "r²SCAN", "before_relaxation": {"source": "a calculated one from the Alexandria database", "space_group": "P-1", "cell": {"a": 3.952, "b": 4.745, "c": 6.589, "alpha": 86.03, "beta": 73.89, "gamma": 66.31}, "sites": [["Pt", "2i", 0.069, 0.1104, 0.2896], ["Ge", "2i", 0.2924, 0.291, 0.6078], ["Ge", "2i", 0.3828, 0.7704, 0.9442]]}}, "notes_on_the_results": {"notes": ["Started from a learned potential's guess instead, DFT relaxes the crystal into another form, which isn't clearly lower.", "Another structure of this formula, a measured one (COD 1539277) in space group Pnnm, lies 99 meV per atom below the crystal. That structure has a formation energy of −0.324 eV per atom and 17.7 Å³ per atom, and is listed with 6 atoms in its primitive cell. On its own mesh of k-points, that structure's gap is zero in r²SCAN.", "No lower state came from starting with parallel spins.", "Its electrons could fill whole bands, but these overlap the next by at least 1.66 eV."]}, "run_times": {"relaxation_and_ground_state": ["The learned potential PET-MAD, first guess at the structure, which DFT may not use (6 atoms): 14 s on 4 vCPUs (AMD EPYC).", "Our DFT code, r²SCAN single point, 4 runs (6 atoms): from 8 s (90 k-points, spin-polarised) to 9 s (360 k-points, light settings) on 4 vCPUs (Intel Xeon), summing to 34 s.", "Our DFT code, r²SCAN single point, 5 runs (6 atoms): from 7 s (336 k-points, spin-polarised, light settings) to 9 s (924 k-points) on 16 vCPUs, summing to 40 s.", "Our DFT code, r²SCAN relaxation, 7 runs (6 atoms): from 7 s (168 k-points, 3 steps) to 36 s (400 k-points, 8 steps) on 16 vCPUs, summing to 2.5 min.", "Our DFT code, r²SCAN single point with band energies (6 atoms, 450 k-points, bands at 1,042 k-points): 16 s on 16 vCPUs (AMD EPYC).", "Our DFT code, r²SCAN single point with density of states (6 atoms, 168 k-points, 1,344-point k-mesh for the density of states): 8 s on 16 vCPUs (AMD EPYC).", "Our DFT code, r²SCAN+SOC single point with density of states (6 atoms, 168 k-points, 1,344-point k-mesh for the density of states): 41 s on 16 vCPUs (Intel Xeon).", "Together these used 71 vCPU-minutes."]}}